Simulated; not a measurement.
{"formula": "NaBiMnF6", "space_group": "P-31c", "property": "effective masses", "method": {"name": "r²SCAN+U without spin–orbit coupling or phonons, as the bare bands' conductivity masses, averaged over each edge's carriers at 300 K", "program": "The DFT code and BoltzTraP2 26.3.1"}, "notes": ["A carrier's mass is the harmonic mean over directions.", "The distance to the next band is the least at one k-point, among the states within 0.1 eV of the edge.", "The masses are averaged over magnetic domains.", "Spin–orbit coupling on its heavy atoms can change the masses markedly.", "The moments are held in their order, which a real crystal may have lost at 300 K. Another order, even of nearly the same energy, can halve or double a heavy mass.", "These masses can depend strongly on the U, and with the same U two codes differed by a quarter in one of our tests. Real carriers in such a crystal may hop as small polarons, which are left out.", "The remaining notes are on the crystal's structure and ground state.", "In our tests on five chlorides and bromides, the gap in r²SCAN with a U was up to 1.5 eV too narrow. We have tested no fluoride, whose gap may be several eV too narrow.", "With spin–orbit coupling a gap in r²SCAN+U is usually too narrow, so it needn't be nearer the real one than the gap without.", "r²SCAN+U can choose the wrong magnetic order, or give one to a crystal that really has none."], "caution": "Some of these results are doubtful; see the notes after them.", "values": {"electron_mass_mₑ": 0.9, "electron_density_of_states_mass_mₑ": 0.87, "effective_density_of_conduction_states_at_300_K_per_cm3": 2e+19, "distance_to_the_next_conduction_band_of_its_spin_eV": 0.22, "hole_mass_mₑ": 9.1, "hole_masses_by_direction_mₑ": {"in the ab plane": 14, "along c": 5.3}, "hole_density_of_states_mass_mₑ": 11, "effective_density_of_valence_states_at_300_K_per_cm3": 9.1e+20, "distance_to_the_next_valence_band_of_its_spin_eV": 0.0}, "structure": {"cell": {"a": 5.575, "c": 9.912}, "sites": [["Na", "2c", "1/3", "2/3", 0.25], ["Bi", "2b", 0, 0, 0], ["Mn", "2d", "2/3", "1/3", 0.25], ["F", "12i", 0.0211, 0.3453, 0.6324]], "relaxed_in": "r²SCAN+U (U = 1.7 eV on Mn)", "starting_structure": "a calculated one from the Alexandria database"}, "ground_state": {"method": "r²SCAN+U", "program": "dft", "energy_above_hull_meV_per_atom": 41, "magnetic_order": "antiferromagnetic"}, "notes_on_the_results": {"notes": ["The magnetic cell is twice as large as the crystal's primitive cell. That folds the bands, so the next band can be the same one, brought from another wavevector.", "The remaining notes are on the crystal's structure and ground state.", "The ground state's band edges weren't searched for again with spin–orbit coupling, so its gap with that may be too wide."], "on_the_method": {"known_error": "We have no test on magnets or on bands as narrow as its holes', whose masses depend strongly on the functional and the U, and whose real carriers often hop as small polarons."}}, "run_times": {"this_property": ["r²SCAN+U single point with band energies, 6 runs (36 atoms, 96 k-points, spin-polarised): from 62 s (bands at 1 k-point) to 10 min (bands at 320 k-points) on 16 vCPUs (Intel Xeon), summing to 24 min.", "BoltzTraP2, band interpolation and Boltzmann transport (36 atoms, 12 bands, 477 irreducible k-points): 6 s on 4 vCPUs (AMD EPYC).", "Together these used 6.5 vCPU-hours."]}}